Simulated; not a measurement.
{"formula": "ZrV2F8", "space_group": "C2/m", "property": "magnetic ground state among collinear orders", "method": {"name": "r²SCAN+U (U = 1 eV on V)", "program": "dft", "known_error": "On oxides and halides with a U in our tests, it told rightly whether a magnet has a net moment or is an antiferromagnet in 158 of 184, missed measured ordered moments by 0.3 μB on average, and gave an order to 10 of 11 that really have none. Its competing phases and elements may have used any of our builds. Put on one zero, their energies agreed within 0.13 meV per atom in nine of ten, but about one magnetic run in fifty ended in another state."}, "notes": ["The moments are spins alone, and a site's is that within a sphere whose radius is about 0.4 of its atom's shortest bond.", "In our tests on five chlorides and bromides, the gap in r²SCAN with a U was up to 1.5 eV too narrow. We have tested no fluoride, whose gap may be several eV too narrow."], "caution": "Some of these results are doubtful; see the notes after them.", "structure": {"cell": {"a": 9.598, "b": 7.115, "c": 4.283, "beta": 93.9}, "sites": [["Zr", "2a", 0, 0, 0], ["V", "4i", 0.3824, 0, 0.737], ["F", "4i", 0.1679, 0, 0.7445], ["F", "4i", 0.4003, 0, 0.2404], ["F", "8j", 0.099, 0.2093, 0.2457]], "relaxed_in": "r²SCAN+U (U = 1 eV on V)", "starting_structure": "a calculated one from the Alexandria database"}, "values": {"magnetic_order": "antiferromagnetic", "kind_of_order_is_decided_in_this_method": true, "net_moment_μB_per_formula_unit": 0.0, "site_moments_μB": {"V": [2.25, -2.25]}, "list_of_orders": [{"order": "the ground state's order (spins opposed in all of the V–V pairs at 3.13 Å, all at 3.18 Å, none at 4.28 Å and all at 4.70 Å)", "energy_meV_per_magnetic_atom": -22}, {"order": "spins opposed in all of the V–V pairs at 3.13 Å, all at 3.18 Å, none at 4.28 Å and none at 4.70 Å", "energy_meV_per_magnetic_atom": -22}, {"order": "spins opposed in all of the V–V pairs at 3.13 Å, all at 3.18 Å, none at 4.28 Å and half at 4.70 Å", "energy_meV_per_magnetic_atom": -21}, {"order": "spins opposed in all of the V–V pairs at 3.13 Å, none at 3.18 Å, all at 4.28 Å and none at 4.70 Å", "energy_meV_per_magnetic_atom": -15.4}, {"order": "parallel spins", "energy_meV_per_magnetic_atom": 0}]}, "ground_state": {"method": "r²SCAN+U", "program": "dft", "energy_above_hull_meV_per_atom": 60}, "notes_on_the_results": {"notes": ["By their coarse meshes of k-points, the list's energies can be several meV off.", "Spins are opposed in all of the V–V pairs at 3.08 Å and in all at 3.14 Å. The spins form alternating (100) layers, 2.2 to 2.5 Å apart. The pairs that F bridges at over 140° are V–F–V at 4.28 Å (171°), all parallel.", "This is the lowest state found from 13 collinear starts. The list's distances and energies, per V, are from rougher runs with fewer k-points, on the structure relaxed from parallel spins. With the two compared states relaxed and with the full k-points, this state lies 27 meV per V below parallel spins. The list leaves out further states, from −15.2 up."]}}